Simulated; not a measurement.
{"formula": "La4AsN2Te2", "space_group": "C2/m", "property": "band gap", "method": {"name": "HSE06, without phonons or spin–orbit coupling", "program": "dft", "known_error": "We have no test on such magnets, and in our tests on 44 magnetic insulators of 3d metals HSE06 missed the measured gap by 0.7 eV on average."}, "notes": ["Whether the gap is direct is judged in the zone of the magnetic cell, which is twice as large as the crystal's primitive cell and folds its bands.", "Spin–orbit coupling, which is left out, may narrow this gap.", "In our tests on 257 tellurides, it took 0.2 eV off the gap in the median, and up to 0.6.", "HSE06 with spin–orbit coupling isn't set up here for magnets.", "The remaining notes are on the crystal's structure and ground state.", "r²SCAN+rVV10 can choose the wrong magnetic order, or give one to a crystal that really has none."], "values": {"band_gap_eV": 0.79, "gap_type": "indirect, but nearly direct", "least_direct_gap_eV": 0.81, "band_gap_with_spin_orbit_eV": null, "sizes_of_the_largest_moments_within_atomic_spheres_μB": {"As": 0.38, "Te": 0.1}}, "structure": {"cell": {"a": 16.514, "b": 4.248, "c": 7.565, "beta": 111.99}, "sites": [["La", "4i", 0.2147, 0, 0.1586], ["La", "4i", 0.4575, 0, 0.2356], ["As", "2a", 0, 0, 0], ["N", "4i", 0.3227, 0, 0.0187], ["Te", "4i", 0.1274, 0, 0.5193]], "relaxed_in": "r²SCAN+rVV10", "starting_structure": "a calculated one from the Alexandria database"}, "ground_state": {"method": "r²SCAN+rVV10", "program": "dft", "energy_above_hull_meV_per_atom": 78, "band_gap_eV": 0.44, "band_gap_with_spin_orbit_eV": 0.38, "magnetic_order": "antiferromagnetic"}, "run_times": {"this_property": ["HSE06 single point with band energies (18 atoms, 18 k-points, bands at 10 k-points, spin-polarised): 85 s on 16 vCPUs (AMD EPYC)."]}}